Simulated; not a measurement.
{"formula": "Rb2NiBr6", "space_group": "Fm-3m", "property": "optical response and colour of a metal", "method": {"name": "r²SCAN+U+rVV10 (U = 2.4 eV on Ni)", "program": "dft", "known_error": "In our tests on 21 metals, its reflectance near 633 nm missed the measured one by 4 percentage points in the median, but by 19 to 28 in copper, TiN and AuAl₂, and in an earlier test by 38 in VN."}, "notes": ["The spectrum is that of independent particles, without local fields or spin–orbit coupling. The free electrons' damping isn't calculated, but taken as 0.1 eV. The transitions between bands are smeared by 0.1 eV, and their lifetimes, which would smooth peaks and dips, are left out.", "A reflectance is a flat surface's at normal incidence, and the colour is that of its mirror reflection in daylight. They and ε are means over polarisations. The film is free-standing and has that mean ε, and the sunlight is AM1.5G. The sphere is far smaller than the wavelength, and a value for a range is a mean over photon energy. The dip is the lowest clear local minimum from 390 to 750 nm, and its place is only rough.", "These are the figures of the magnetic order that is given, and can change much with that order. The plasma energy and colour can be far off if the moments are false.", "The lowest plasmon is taken as the first energy at which ε₁ rises through zero with an ε₂ under 2, or under 5 if that zero is sharp. The strongest peak of energy loss can lie far higher.", "The remaining notes are on the crystal's structure and ground state.", "r²SCAN+U+rVV10 can choose the wrong magnetic order, or give one to a crystal that really has none."], "caution": "The crystal's structure or ground state is in some doubt; see the notes after the results.", "structure": {"cell": {"a": 10.15}, "sites": [["Rb", "8c", 0.25, 0.25, 0.25], ["Ni", "4a", 0, 0, 0], ["Br", "24e", 0.2404, 0, 0]], "relaxed_in": "r²SCAN+U+rVV10 (U = 2.4 eV on Ni)", "starting_structure": "a calculated one from the Alexandria database"}, "values": {"unscreened_plasma_energy_of_free_electrons_eV": 1.62, "lowest_plasmon_eV": 1.46, "interband_onset_eV": null, "width_of_clear_window_above_plasmon_eV": 0.77, "reflectance_percent": {"450 nm": 16, "550 nm": 14, "633 nm": 6, "650 nm": 6}, "permittivity_at_633_nm": {"ε1": 2.5, "ε2": 0.8}, "dip_in_reflectance": {"wavelength_nm": 750, "reflectance_percent": 2}, "interband_ε2": {"0.5 eV": 19, "0.75 eV": 17, "1 eV": 5.6, "1.25 eV": 1.2, "1.5 eV": 0.74, "2 eV": 0.69, "3 eV": 2.1, "5 eV": 0.69}, "colour_CIELAB": {"L*": 43, "a*": -16, "b*": -11, "C*": 20}, "sunlight_absorbed_by_an_opaque_piece_percent": 73, "daylight_through_a_10_nm_film_percent": 83, "absorption_of_a_small_sphere_in_water_um2_per_um3": {"400 to 700 nm": 13, "700 to 1350 nm": 21}, "mean_interband_ε2_from_800_to_2500_nm": 8.3}, "ground_state": {"method": "r²SCAN+U+rVV10", "program": "dft", "energy_above_hull_meV_per_atom": 101, "magnetic_order": "ferrimagnetic"}, "notes_on_the_results": {"notes": ["The mean ε₁ first rises through zero at 0.36 eV, but with an ε₂ of 13 that is too damped to count as a plasmon. The lowest zero that is sharp, or has little loss, is the plasmon at 1.46 eV.", "Up to 8 eV, the mean ε₂ of the transitions between bands has local peaks of 22 at 0.6 eV, 4.1 at 2.6 eV and 1.9 at 4.4 eV. It is already over 1 at 0.3 eV, the lowest energy that is looked at, so no onset is given. But it falls under 1 higher up. Counting only energies below 5 eV, it stays there longest from 1.31 eV, and that stretch ends at 2.23 eV. It stays under 1 from the plasmon up to 2.23 eV, which is a clear window of 0.77 eV.", "Between 0.5 and 5 eV, a small sphere of it in water absorbs with its most prominent peak at 1.21 eV, where its cross-section for each volume is 73 μm² per μm³ and ε is −3.1 + 1.7i. The sphere's plasmon needs ε₁ near −3.5 and a small ε₂.", "The remaining notes are on the crystal's structure and ground state.", "The crystal comes out as a metal with its U, which suits insulators: a U favours moments, and an order of charges or orbitals that would open a gap can be missed."]}, "run_times": {"this_property": ["r²SCAN+U+rVV10 single point with independent-particle optics (9 atoms, 8×8×8 k-mesh, 116 bands, k·p interpolation between the k-points, spin-polarised): 39 s on 16 vCPUs (Intel Xeon)."]}}